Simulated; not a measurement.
{"formula": "Ca8Rh3Ag2", "space_group": "Cmmm", "property": "orbital make-up of the electronic states", "method": {"name": "r²SCAN, with Löwdin's projections of the states", "program": "our DFT code", "known_error": "In our tests on 61 crystals, our DFT code and VASP agreed within 0.05 eV on a centre and 1 point on a share nine times in ten, but another choice of orbitals often changes a share by 10 to 60% of itself, and typically moves a centre by 0.1 eV, or by 0.3 for an early metal's d and 0.7 for a metal's p."}, "notes": ["Our DFT code projects the states on free atoms' orbitals, made orthogonal by Löwdin's method, and our own script averages over energy, so counts and shares are approximate.", "A shell's centre is the mean energy of the middle 80% of its filled states, over all its element's atoms, and its marks are the means around their 10% and 90% points. Its count includes its share of the bonds, so a formally empty shell has one too.", "Energies are from the Fermi level, and states are counted down to −12 eV. A shell may have gaps between its marks, so its centre is a mean and needn't be a level. Weight in a distant band can pull a mark far out, and the centre too.", "Densities of states are of both spins, and are converged to about 5%, except beside narrow peaks and in dips. Those at the Fermi level are averaged over about 0.1 eV, so beside a steep edge they take in its tail.", "The empty d shell of Ca is projected on for the shares, and not for the counts.", "The d shell of Ca is wide enough to take in part of the neighbours' states, so its weight at the Fermi level can be too high."], "caution": "Some of these results are doubtful; see the notes after them.", "structure": {"cell": {"a": 9.896, "b": 14.342, "c": 4.979}, "sites": [["Ca", "4i", 0, 0.1153, 0], ["Ca", "4i", 0, 0.3856, 0], ["Ca", "8q", 0.2474, 0.3858, 0.5], ["Rh", "2c", 0.5, 0, 0.5], ["Rh", "4g", 0.2528, 0, 0], ["Ag", "4j", 0, 0.2529, 0.5]], "relaxed_in": "r²SCAN", "starting_structure": "a calculated one from the Alexandria database"}, "values": {"filled_shells": {"Rh 4d": {"electrons_per_atom": 9.1, "centre_eV": -1.63, "lower_mark_eV": -2.2, "upper_mark_eV": -1.0}, "Ag 4d": {"electrons_per_atom": 9.9, "centre_eV": -5.2, "lower_mark_eV": -5.3, "upper_mark_eV": -5.1}}, "states_at_the_fermi_level_per_eV_per_atom": 0.35, "mean_states_per_eV_per_atom_in_ranges_from_the_fermi_level": {"−1.5 to 0 eV": 0.85, "−0.3 to 0 eV": 0.43, "0 to 0.3 eV": 0.4, "0 to 1.5 eV": 0.66}, "shares_at_the_fermi_level_percent": {"Ca 3d": 47, "Rh 4d": 12, "the rest": 40}, "states_at_the_fermi_level_per_eV_per_atom_of_its_element": {"Ca 3d": 0.27, "Rh 4d": 0.18, "Ag 4d": 0.009}}, "ground_state": {"method": "r²SCAN", "program": "our DFT code", "energy_above_hull_meV_per_atom": 80, "magnetic_order": "none"}, "notes_on_the_results": {"notes": ["Within 1.5 eV of the Fermi level the density of states, per eV and atom and averaged over about 0.1 eV, is highest (2.29) at the lower end of that range. Within 1.5 eV of the Fermi level it is lowest (0.34) at −0.05 eV.", "The rest of the states lies in shells that aren't named, such as most elements' outer s, or in no orbital, as between the atoms. At the Fermi level it is so large that the named shells are a poor description. Most metals' empty p shells aren't projected on, so their neighbours' counts and shares take in part of that weight."]}, "run_times": {"this_property": ["Our DFT code, r²SCAN single point with density of states, 2 runs (13 atoms, 175 k-points, 832-point k-mesh for the density of states): 28 to 60 s each on 16 vCPUs.", "Of these, the runs added for the analysis of the shells (methods run: r²SCAN) used 7.5 vCPU-minutes.", "Of these, the runs added for the analysis of the Fermi level (methods run: r²SCAN) used 16 vCPU-minutes.", "A calculation may also rest on runs that weren't added for it."]}}